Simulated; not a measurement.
{"formula": "Sr3CaRu2O9", "space_group": "P2_1/c", "property": "band gap", "method": {"name": "HSE06, without phonons or spin–orbit coupling", "program": "dft", "known_error": "In our one test on a magnet of a 4d or 5d metal HSE06's gap was about 2 eV wider than the measured one, and in 44 magnetic insulators of 3d metals it missed by 0.7 eV on average."}, "notes": ["Excitations within a partly filled d shell can absorb light far below this gap.", "Coordinates of k are in the reciprocal axes of the conventional cell.", "The remaining notes are on the crystal's structure and ground state.", "r²SCAN can choose the wrong magnetic order, or give one to a crystal that really has none."], "caution": "The crystal's structure or ground state is in some doubt; see the notes after the results.", "values": {"band_gap_eV": 2.61, "gap_type": "indirect, but nearly direct", "valence_top_at": "zone-boundary point k = (0, 0.5, 0.5)", "conduction_bottom_at": "Γ", "least_direct_gap_eV": 2.64, "least_direct_gap_at": "Γ"}, "structure": {"cell": {"a": 14.018, "b": 5.702, "c": 9.85, "beta": 89.99}, "sites": [["Sr", "4e", 0.0834, 0.0298, 0.6669], ["Sr", "4e", 0.2517, 0.5323, 0.4943], ["Sr", "4e", 0.4124, 0.0297, 0.3326], ["Ca", "2a", 0, 0, 0], ["Ca", "2b", 0.5, 0, 0], ["Ru", "4e", 0.169, 0.5017, 0.8299], ["Ru", "4e", 0.3303, 0.0029, 0.6632], ["O", "4e", 0.0714, 0.1969, 0.3972], ["O", "4e", 0.094, 0.7332, 0.3744], ["O", "4e", 0.115, 0.0132, 0.1554], ["O", "4e", 0.2281, 0.5112, 0.0188], ["O", "4e", 0.25, 0.218, 0.7816], ["O", "4e", 0.2719, 0.719, 0.7591], ["O", "4e", 0.3833, 0.2331, 0.0765], ["O", "4e", 0.4053, 0.6992, 0.0547], ["O", "4e", 0.4276, 0.011, 0.797]], "relaxed_in": "r²SCAN", "starting_structure": "a measured one from the Crystallography Open Database"}, "ground_state": {"method": "r²SCAN", "program": "dft", "energy_above_hull_meV_per_atom": 0, "band_gap_eV": 1.3, "magnetic_order": "antiferromagnetic"}, "notes_on_the_results": {"notes": ["The remaining notes are on the crystal's structure and ground state.", "The ground state leaves out spin–orbit coupling, which is strong on Ru, and can change or remove the moments, and with them the order and any gap."]}, "run_times": {"this_property": ["HSE06 single point with band energies (60 atoms, 8 k-points, bands at 5 k-points, spin-polarised): 6.3 min on 32 vCPUs (AMD EPYC)."]}}